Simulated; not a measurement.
{"formula": "BaAuAs2", "space_group": "Cmcm", "property": "electric field gradients and quadrupole couplings", "method": {"name": "r²SCAN+rVV10", "program": "dft", "known_error": "These runs use's own PAW data, which differ from the ground state's."}, "notes": ["The gradients are for atoms at rest. Vzz is the tensor's principal value of largest size. A coupling is the size of eQVzz/h, for the isotope's tabulated quadrupole moment Q (Stone, IAEA, INDC(NDS)-0833, 2021). A site's number counts its element's sites in the structure's order.", "Spin–orbit coupling is left out, which can move the gradients at and beside Au. In our tests it moved some heavy elements' by next to nothing, and Bi's in Bi₂Se₃ by over half."], "caution": "Some of these results are doubtful; see the notes after them.", "values": {"sites": {"Ba": {"Vzz_1e21_V_per_m2": 2.42, "asymmetry": 0.24, "isotope": "137Ba", "quadrupole_coupling_size_MHz": 13.8, "highest_NQR_line_MHz": 6.98}, "Au": {"Vzz_1e21_V_per_m2": -3.79, "asymmetry": 0.22, "Vzz_axis": "along b (towards a neighbouring As)", "isotope": "197Au", "quadrupole_coupling_size_MHz": 50.1, "highest_NQR_line_MHz": 25.2}, "As1": {"Vzz_1e21_V_per_m2": 25.2, "asymmetry": 0.66, "isotope": "75As", "quadrupole_coupling_size_MHz": 190, "highest_NQR_line_MHz": 101}, "As2": {"Vzz_1e21_V_per_m2": -15.5, "asymmetry": 0.06, "isotope": "75As", "quadrupole_coupling_size_MHz": 116, "highest_NQR_line_MHz": 58.2}}}, "structure": {"cell": {"a": 4.79, "b": 17.317, "c": 4.766}, "sites": [["Ba", "4c", 0, 0.1052, 0.25], ["Au", "4c", 0, 0.3165, 0.25], ["As", "4c", 0, 0.4691, 0.25], ["As", "4c", 0, 0.75, 0.25]], "relaxed_in": "r²SCAN+rVV10", "starting_structure": "a calculated one from the Alexandria database"}, "ground_state": {"method": "r²SCAN+rVV10", "program": "dft", "energy_above_hull_meV_per_atom": 48, "magnetic_order": "none"}, "notes_on_the_results": {"notes": ["By Löwdin's projections in the DFT code, Au's d orbitals hold 9.57 electrons, and dxy + dx²−y² − (dxz + dyz)/2 − dz² is −0.04, with z along the axis of Vzz. These counts move charge from anions to cations, so they compare only between sites with like neighbours, and to about 0.03 electron. A positive imbalance makes Vzz more positive, but uneven p orbitals, which aren't counted, often outweigh it.", "The gradient at Au is less sure than the known error says. Those of linear gold(I) were 11 to 38% too small, and those of square-planar gold(III) up to 1.9 mm/s off, most of all where the measured one is near zero.", "At Ba, As1 and As2, a coarser mesh of k-points may change the gradient by up to a quarter, or by 0.04 × 10²¹ V/m² where it is small.", "The remaining notes are on the crystal's structure and ground state.", "The crystal's relaxation began in space group P2_1/m with 8 atoms in the primitive cell, and ended within 0.03 Å of the higher symmetry of space group Cmcm."]}, "run_times": {"this_property": ["r²SCAN+rVV10 single point with electric field gradients (8 atoms, 2,040 k-points): 63 s on 16 vCPUs (Intel Xeon).", "r²SCAN+rVV10 single point with electric field gradients on a coarser k-mesh as a check (8 atoms, 936 k-points): 2.4 min on 4 vCPUs (Intel Xeon).", "r²SCAN+rVV10 single point (8 atoms, 504 k-points): 17 s on 16 vCPUs (AMD EPYC).", "Together these used 31 vCPU-minutes."]}}